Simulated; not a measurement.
{"formula": "Sc6MnGa5", "space_group": "Immm", "property": "magnetic ground state among collinear orders", "method": {"name": "r²SCAN", "program": "dft", "known_error": "On metals of V to Ni other than oxides and halides in our tests, it told rightly whether a magnet has a net moment or is an antiferromagnet in 82 of 96, made strong magnets' net moments 14% too large on average, and gave moments to 13 of 22 that have no magnetic order. Its competing phases and elements may have used any of our builds. Put on one zero, their energies agreed within 0.13 meV per atom in nine of ten, but about one magnetic run in fifty ended in another state."}, "notes": ["The moments are spins alone, and a site's is that within a sphere whose radius is about 0.4 of its atom's shortest bond.", "A label such as Sc1 counts that element's sites, in the structure's order.", "Moments that are too large can reverse the polarisation's sign, as they do in iron.", "In our tests r²SCAN made most magnetic metals' net moments too large, a few by over half. A weak moment can be several times too large, and even a large one may not be real."], "caution": "Some of these results are doubtful; see the notes after them.", "values": {"magnetic_order": "ferromagnetic", "kind_of_order_is_decided_in_this_method": true, "net_moment_μB_per_formula_unit": 2.32, "magnetisation_T": 0.12, "site_moments_μB": {"Sc1": -0.14, "Sc2": -0.18, "Mn": 3.79, "Ga1": 0.03}, "spin_polarisation_at_fermi_level_percent": -26, "list_of_orders": [{"order": "parallel spins", "energy_meV_per_magnetic_atom": 0}, {"order": "spins opposed in none of the Mn–Mn pairs at 4.69 Å, half at 6.76 Å and 1/4 at 8.20 Å", "energy_meV_per_magnetic_atom": 14.9}, {"order": "spins opposed in none of the Mn–Mn pairs at 4.69 Å, none at 6.76 Å and all at 8.20 Å", "energy_meV_per_magnetic_atom": 24}, {"order": "spins opposed in none of the Mn–Mn pairs at 4.69 Å, all at 6.76 Å and half at 8.20 Å", "energy_meV_per_magnetic_atom": 27}, {"order": "spins opposed in all of the Mn–Mn pairs at 4.69 Å, all at 6.76 Å and half at 8.20 Å", "energy_meV_per_magnetic_atom": 70}]}, "structure": {"cell": {"a": 4.69, "b": 6.764, "c": 14.182}, "sites": [["Sc", "4g", 0, 0.2553, 0], ["Sc", "8l", 0, 0.2462, 0.3311], ["Mn", "2b", 0, 0.5, 0.5], ["Ga", "2c", 0.5, 0.5, 0], ["Ga", "4i", 0, 0, 0.1564], ["Ga", "4j", 0.5, 0, 0.3329]], "relaxed_in": "r²SCAN", "starting_structure": "a calculated one from the Alexandria database"}, "ground_state": {"method": "r²SCAN", "program": "dft", "energy_above_hull_meV_per_atom": 65}, "notes_on_the_results": {"notes": ["By their coarse meshes of k-points, the list's energies can be several meV off.", "The polarisation is averaged over about 0.1 eV, and is negative since it favours the minority spin.", "This is the lowest state found from six collinear starts. The list's distances and energies, per Mn, are from rougher runs with fewer k-points, on the structure relaxed from parallel spins. With the two compared states relaxed and with the full k-points, the best other state of short period (spins opposed in none of the pairs at 4.69 Å, none at 6.76 Å and all at 8.20 Å) lies 29 meV per Mn higher. An order that turns over less often, as with two layers up and two down, or unevenly, as with one spin in four, lies closer to parallel spins, at +12.7 meV per Mn with the full k-points, but isn't counted as the best other state. The list leaves out further states, from +88 up."]}}